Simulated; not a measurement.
{"formula": "CuSCN", "space_group": "R3m", "property": "core-level shift in X-ray photoemission", "of": {"line": "N 1s", "reference": "TiN, in space group 225"}, "method": {"name": "r²SCAN without spin–orbit coupling, with a core electron taken out of one atom in a supercell of 64 atoms, and the valence electrons relaxed (ΔSCF). Our own script subtracts the reference crystal's result", "program": "VASP 6.6.1, with our DFT code and pydefect 0.10.1 for a charged supercell's images", "known_error": "In our tests on 31 lines of mostly covalent crystals with a gap and no oxygen or halogen, it missed the measured shifts by 0.3 eV on average, usually too high, and by about 0.9 in diamond, AlN and ZnS, while in ionic oxides most shifts were about 1 eV too high."}, "notes": ["The hole leaves the supercell charged. The screening part includes a correction of +0.45 eV for its periodic images, with the electrons' permittivity of 3.8 to 6.2 that our DFT code gives in r²SCAN.", "Counted from the valence band's top, as the known error's measurements of such crystals are too, a shift tells as much of that top as of the atom's charge. Counted from the Fermi level, as most spectra are, the line would lie higher by up to that top's real distance from the conduction band. The top is r²SCAN's, whose error differs between kinds of state, so a small shift between two crystals with unlike tops may be the functional's.", "A positive shift is a higher binding energy than the reference's. The initial-state part is from the level's depth in the ground state, and the screening part is positive where the hole is screened less well than in the reference. Satellites, vibrations and surfaces are left out.", "The level's depth is from the crystal's own cell, and the screening part from two runs of the supercell with the same settings, with the hole and without. There the hole's atom is a species of its own, and the others may have softer PAW files.", "The reference was calculated at its measured structure.", "The remaining notes are on the crystal's structure and ground state.", "r²SCAN puts Cu's and Ag's filled d levels too high, so such a compound's gap is typically 0.6 to 1.1 eV too narrow, and can close."], "structure": {"cell": {"a": 3.788, "c": 16.377}, "sites": [["Cu", "3a", 0, 0, 0], ["C", "3a", 0, 0, 0.1862], ["N", "3a", 0, 0, 0.115], ["S", "3a", 0, 0, 0.2876]], "relaxed_in": "r²SCAN", "starting_structure": "a calculated one from the Materials Project"}, "values": {"binding_energy_from_the_valence_band_top_eV": 398.56, "binding_energy_shift_eV": 1.39, "initial_state_part_eV": 0.01, "screening_part_eV": 1.38, "counted_from": "the valence band's top", "reference_counted_from": "the Fermi level"}, "ground_state": {"method": "r²SCAN", "program": "our DFT code", "energy_above_hull_meV_per_atom": 286, "magnetic_order": "none"}, "run_times": {"this_property": ["Our DFT code, r²SCAN DFPT permittivity and Born charges with their ground state (4 atoms, 320 k-points, 320-point k-mesh for the density and further k-points of its own for the field's response): 24 s on 4 vCPUs (AMD EPYC).", "pydefect, image-charge correction: 3 s on 4 vCPUs (AMD EPYC).", "Its runs, timed or not, include those on its reference."]}}